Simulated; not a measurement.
{"formula": "C10H8N2O2S2Sn", "space_group": "P-1", "property": "spin–orbit splittings at the band edges", "method": {"name": "r²SCAN with spin–orbit coupling", "program": "dft", "known_error": "In our tests on 11 semiconductors with no atom heavier than tellurium, r²SCAN's split-off energies were typically 5% under the measured ones (in Carrier and Wei, arXiv:cond-mat/0403409), while its gaps are usually too narrow, and its spin splittings have had only one test against measurement (Sakano et al., arXiv:1205.3005)."}, "notes": ["The bands, and so the gap, were made self-consistent with spin–orbit coupling, with no atom moved.", "The crystal has an inversion, which with time reversal keeps every level twofold, so no band's spins are split.", "Coordinates of k are in the reciprocal axes of the conventional cell.", "The remaining notes are on the crystal's structure and ground state.", "In a crystal of molecules, the gap in r²SCAN+rVV10 was typically 35 to 45% narrower than by G₀W₀ in our tests."], "values": {"r²SCAN_gap_without_the_coupling_eV": 2.65, "r²SCAN_gap_with_the_coupling_eV": 2.64, "valence_top_at": "near k = (0.46, 0.29, −0.08)", "conduction_bottom_at": "zone-boundary point k = (0, 0.5, −0.5)", "valence_spin_splitting_meV": 0, "valence_spin_splitting_coefficient_α_eV_Å": 0, "conduction_spin_splitting_meV": 0, "conduction_spin_splitting_coefficient_α_eV_Å": 0}, "structure": {"cell": {"a": 7.351, "b": 7.522, "c": 11.357, "alpha": 87.73, "beta": 73.79, "gamma": 79.86}, "sites": [["N", "2i", 0.013, -0.001, 0.1429], ["N", "2i", 0.2734, 0.3761, 0.6183], ["H", "2i", 0.0479, 0.2579, 0.8332], ["H", "2i", 0.1883, 0.335, 0.3035], ["H", "2i", 0.2183, 0.6302, 0.3795], ["H", "2i", 0.2184, 0.0608, 0.4376], ["H", "2i", 0.2783, 0.1039, 0.6413], ["H", "2i", 0.2901, 0.6033, 0.1647], ["H", "2i", 0.4294, 0.1379, 0.1164], ["H", "2i", 0.4686, 0.1885, 0.8523], ["Sn", "2i", 0.2954, 0.6445, 0.8234], ["C", "2i", 0.0664, 0.8195, 0.1569], ["C", "2i", 0.1418, 0.116, 0.1242], ["C", "2i", 0.2149, 0.3449, 0.392], ["C", "2i", 0.2304, 0.5095, 0.4337], ["C", "2i", 0.2293, 0.1933, 0.4659], ["C", "2i", 0.252, 0.748, 0.1566], ["C", "2i", 0.258, 0.529, 0.5493], ["C", "2i", 0.26, 0.2127, 0.5781], ["C", "2i", 0.3287, 0.0449, 0.1287], ["C", "2i", 0.3854, 0.863, 0.1448], ["O", "2i", 0.1686, 0.9428, 0.8568], ["O", "2i", 0.3062, 0.3819, 0.7271], ["S", "2i", 0.0744, 0.3401, 0.093], ["S", "2i", 0.268, 0.7344, 0.6053]], "relaxed_in": "r²SCAN+rVV10", "starting_structure": "a measured one from the Crystallography Open Database"}, "ground_state": {"method": "r²SCAN+rVV10", "program": "dft", "energy_above_hull_meV_per_atom": 358, "magnetic_order": "none"}, "notes_on_the_results": {"notes": ["Without the coupling, neither edge is a threefold level that lies clear of the other bands, so no split-off energy is given."]}, "run_times": {"this_property": ["r²SCAN single point, 2 runs (50 atoms): 5 s (18 k-points) and 23 s (75 k-points) on 16 vCPUs (Intel Xeon).", "r²SCAN single point with band energies, 3 runs (50 atoms, 18 k-points): from 10 s (bands at 30 k-points) to 22 s (bands at 90 k-points) on 16 vCPUs (Intel Xeon), summing to 51 s.", "r²SCAN+SOC single point with band energies (50 atoms, 18 k-points, with a search for the band edges over many further k-points): 31 s on 16 vCPUs (Intel Xeon).", "Together these used 29 vCPU-minutes."]}}